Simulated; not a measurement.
{"formula": "Pt2ZrSi", "space_group": "Cmcm", "property": "orbital make-up of the electronic states", "method": {"name": "r²SCAN, with Löwdin's projections of the states", "program": "our DFT code", "known_error": "In our tests on 61 crystals, our DFT code and VASP agreed within 0.05 eV on a centre and 1 point on a share nine times in ten, but another choice of orbitals often changes a share by 10 to 60% of itself, and typically moves a centre by 0.1 eV, or by 0.3 for an early metal's d and 0.7 for a metal's p."}, "notes": ["Our DFT code projects the states on free atoms' orbitals, made orthogonal by Löwdin's method, and our own script averages over energy, so counts and shares are approximate.", "A shell's centre is the mean energy of the middle 80% of its filled states, over all its element's atoms, and its marks are the means around their 10% and 90% points. Its count includes its share of the bonds, so a formally empty shell has one too.", "Energies are from the Fermi level, and states are counted down to −12 eV, or −17 for Zr 4d and Si 3p. A shell may have gaps between its marks, so its centre is a mean and needn't be a level. Weight in a distant band can pull a mark far out, and the centre too.", "Densities of states are of both spins, and are converged to about 5%, except beside narrow peaks and in dips. Those at the Fermi level are averaged over about 0.1 eV, so beside a steep edge they take in its tail.", "The rest of the states lies in shells that aren't named, such as most elements' outer s, or in no orbital, as between the atoms. Most metals' empty p shells aren't projected on, so their neighbours' counts and shares take in part of that weight.", "These states are calculated without spin–orbit coupling, which would split Pt 5d."], "values": {"filled_shells": {"Pt 5d": {"electrons_per_atom": 8.9, "centre_eV": -4.43, "lower_mark_eV": -6.6, "upper_mark_eV": -2.1}, "Zr 4d": {"electrons_per_atom": 3.0, "centre_eV": -3.18, "lower_mark_eV": -7.1, "upper_mark_eV": -0.7}, "Si 3p": {"electrons_per_atom": 3.0, "centre_eV": -4.95, "lower_mark_eV": -7.7, "upper_mark_eV": -1.1}}, "states_at_the_fermi_level_per_eV_per_atom": 0.37, "mean_states_per_eV_per_atom_in_ranges_from_the_fermi_level": {"−1.5 to 0 eV": 0.35, "−0.3 to 0 eV": 0.36, "0 to 0.3 eV": 0.45, "0 to 1.5 eV": 0.55}, "shares_at_the_fermi_level_percent": {"Zr 4d": 38, "Pt 5d": 34, "Si 3p": 18, "the rest": 10}, "states_at_the_fermi_level_per_eV_per_atom_of_its_element": {"Pt 5d": 0.25, "Zr 4d": 0.57, "Si 3p": 0.26}}, "structure": {"cell": {"a": 3.872, "b": 9.657, "c": 6.891}, "sites": [["Pt", "8f", 0, 0.1398, 0.0482], ["Zr", "4c", 0, 0.4409, 0.25], ["Si", "4c", 0, 0.7245, 0.25]], "relaxed_in": "r²SCAN", "starting_structure": "a calculated one from the Open Quantum Materials Database"}, "ground_state": {"method": "r²SCAN", "program": "our DFT code", "energy_above_hull_meV_per_atom": 0, "magnetic_order": "none"}, "notes_on_the_results": {"notes": ["Within 1.5 eV of the Fermi level the density of states, per eV and atom and averaged over about 0.1 eV, is highest (0.78) at the upper end of that range. Within 1.5 eV of the Fermi level it is lowest (0.29) at −0.80 eV."]}, "run_times": {"this_property": ["Our DFT code, r²SCAN single point with density of states (8 atoms, 500 k-points, 3,240-point k-mesh for the density of states): 26 s on 16 vCPUs (AMD EPYC)."]}}